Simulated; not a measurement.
{"formula": "Y3IrO6", "space_group": "R-3", "property": "large polarons", "method": {"name": "r²SCAN, by Fröhlich's model and Feynman's solution of it, from the band masses, the Born charges and the vibrations at Γ", "program": "dft", "known_error": "In our tests on six simple semiconductors and halides, the electrons' coupling lay within 20% of the value that follows from measurements in five (listed by Devreese, arXiv:cond-mat/0004497) and was half of it in CuCl (whose measured phonon we took from memory), and holes, edges of d or f bands and compounds of Pb, Bi or Po weren't tested."}, "notes": ["Spin–orbit coupling is left out. Where an edge is made of the levels of Ir, other than s levels, it can change that carrier's mass severalfold, and the other values change with the mass.", "Masses are in electron masses, at the polar phonons' energy from each band edge, and α is the Fröhlich coupling. The model leaves out short-range forces, which can trap a carrier whatever its α.", "Here k is in the reciprocal vectors of the cell that is given.", "The remaining notes are on the crystal's structure and ground state.", "In our tests on compounds of Rh, Ir, Pd, Pt or Au with oxygen or a halogen, the gap in r²SCAN was typically 30 to 50% narrower than HSE06's, which may itself be too wide.", "With spin–orbit coupling a gap in r²SCAN is usually too narrow, so it needn't be nearer the real one than the gap without."], "structure": {"cell": {"a": 9.669, "c": 9.996}, "sites": [["Y", "18f", 0.0464, 0.267, 0.1865], ["Ir", "3a", 0, 0, 0], ["Ir", "3b", 0, 0, 0.5], ["O", "18f", 0.0305, 0.197, 0.8939], ["O", "18f", 0.0366, 0.2094, 0.4017]], "relaxed_in": "r²SCAN", "starting_structure": "a calculated one from the Alexandria database"}, "values": {"electron_frohlich_coupling": 4.29, "electron_polaron_binding_meV": 275, "electron_polaron_mass_m_e": null, "hole_frohlich_coupling": 5.4, "hole_polaron_binding_meV": 353, "hole_polaron_mass_m_e": null, "mean_longitudinal_polar_phonon_meV": 60}, "ground_state": {"method": "r²SCAN", "program": "dft", "energy_above_hull_meV_per_atom": 78, "magnetic_order": "none"}, "notes_on_the_results": {"notes": ["ε∞ is 4.65 and ε₀ is 13.3, and 1/ε∞ − 1/ε₀, as a mean over directions, is 0.140. The longitudinal polar modes that screen most lie between 26 and 80 meV. One mean stands for them only roughly.", "Electrons, at the zone-boundary point k = (0.5, 0.5, 0): the conductivity mass is 4.1, and α uses ⟨√m⟩² = 3.9. Summed over the polar modes, α is 4.29, and with a mean phonon of 60 meV the length √(ħ/2mω) is 4.0 Å. The polaron is bound by 275 meV, and its mass is 16. With the band's anisotropy, the coupling adds to the polaron's mass, to first order, as α = 5.47 would in a round band. By direction and band, the masses run from about 1.9 to 21 or more, so one mass stands for them only roughly. So heavy a carrier, with so short a length, may really be a small polaron, which this model doesn't describe. Many carriers would lie further from the edge than the band was followed, so the conductivity mass and the polaron's mass are rough. The band is no ellipsoid, and by a rough estimate its warping could change the polaron's mass by over a fifth. So the polaron's mass counts as no value.", "Holes, at the zone-boundary point k = (0.5, 0.5, 0): the conductivity mass is 8.1, and α uses ⟨√m⟩² = 6.2. Summed over the polar modes, α is 5.40, and with a mean phonon of 60 meV the length √(ħ/2mω) is 3.2 Å. The polaron is bound by 353 meV, and its mass is 48. With the band's anisotropy, the coupling adds to the polaron's mass, to first order, as α = 6.36 would in a round band. By direction and band, the masses run from about 3.0 to 16 or more, so one mass stands for them only roughly. The polaron's mass counts as no value, since at so strong a coupling it rises steeply with any error in α, and the carrier may trap itself. Many carriers would lie further from the edge than the band was followed, so the conductivity mass and the polaron's mass are rough.", "Each band within 0.12 eV of an edge is calculated out to 0.4 Å⁻¹ from it, and interpolated smoothly between the calculated directions. The conductivity mass is from the carriers' mean squared speed in those bands, by Boltzmann's weights. Their kT is set to two fifths of the phonons' energy, so that a parabolic band's current would be carried at that energy.", "For the coupling and the range of masses, a band is taken as a parabola in each direction, which understates α and the polaron's mass where it flattens further out. Where it doesn't reach the phonons' energy, the parabola is fitted where it comes nearest to that, and is rough. In the coupling, a split-off band counts by its Boltzmann factor at 300 K, or is left out if it's over 0.04 eV away and flat in some direction. A polaron's mass is the conductivity mass times the factor that Feynman's whole solution gives for the ellipsoid that best fits its band."]}, "run_times": {"this_property": ["r²SCAN DFPT Γ-point phonons, permittivity and Born charges with their ground state (20 atoms, 54 k-points, further k-points of its own for the field's response): 2.7 min on 4 vCPUs (Intel Xeon 6975P-C).", "r²SCAN single point with band energies (20 atoms, 54 k-points, bands at 189 k-points): 17 s on 16 vCPUs (AMD EPYC).", "Together these used 15 vCPU-minutes."]}}